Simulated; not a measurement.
{"formula": "BaSrCu2O4", "space_group": "Amm2", "property": "magnetic ground state among collinear orders", "method": {"name": "r²SCAN", "program": "dft", "known_error": "On insulators without a U in our tests, it told rightly whether a magnet has a net moment or is an antiferromagnet in 124 of 135, missed measured ordered moments by 0.4 μB on average, and gave an order to 9 of 22 that really have none. Its competing phases and elements may have used one too. Put on one zero, their energies agreed within 0.13 meV per atom in nine of ten, but about one magnetic run in fifty ended in another state."}, "notes": ["The moments are spins alone, and a site's is that within a sphere whose radius is about 0.4 of its atom's shortest bond.", "A label such as Cu1 counts that element's sites, in the structure's order."], "caution": "Some of these results are doubtful; see the notes after them.", "values": {"magnetic_order": "antiferromagnetic", "kind_of_order_is_decided_in_this_method": true, "net_moment_μB_per_formula_unit": 0.0, "site_moments_μB": {"Cu1": [0.47, -0.47], "Cu2": [0.49, -0.49], "O1": [0.06, -0.06], "O2": [0.06, -0.06], "O3": [0.06, -0.06], "O4": [0.06, -0.06]}, "list_of_orders": [{"order": "the ground state's order (spins opposed in half of the Cu1–Cu2 pairs at 2.83 Å, all of the Cu1–Cu1 pairs at 3.79 Å, all at 3.99 Å and all of the Cu2–Cu2 pairs at 3.99 Å)", "energy_meV_per_magnetic_atom": -79}, {"order": "spins opposed in half of the Cu1–Cu2 pairs at 2.83 Å, none of the Cu1–Cu1 pairs at 3.79 Å, all at 3.99 Å and all of the Cu2–Cu2 pairs at 3.99 Å", "energy_meV_per_magnetic_atom": -79}, {"order": "parallel spins (0.1 μB on Cu)", "energy_meV_per_magnetic_atom": -4.8}, {"order": "no moments", "energy_meV_per_magnetic_atom": 0}]}, "structure": {"cell": {"a": 3.974, "b": 3.785, "c": 16.406}, "sites": [["Ba", "2a", 0, 0, 0], ["Sr", "2b", 0.5, 0, 0.3319], ["Cu", "2a", 0, 0, 0.7288], ["Cu", "2b", 0.5, 0, 0.6064], ["O", "2a", 0, 0, 0.6151], ["O", "2a", 0, 0, 0.8427], ["O", "2b", 0.5, 0, 0.4887], ["O", "2b", 0.5, 0, 0.7226]], "relaxed_in": "r²SCAN", "starting_structure": "a calculated one from the Open Quantum Materials Database"}, "ground_state": {"method": "r²SCAN", "program": "dft", "energy_above_hull_meV_per_atom": 21}, "notes_on_the_results": {"notes": ["By their coarse meshes of k-points, the list's energies can be several meV off.", "Spins are opposed in half of the Cu1–Cu2 pairs at 2.82 Å and in all of the Cu1–Cu1 pairs at 3.79 Å. The spins form (111) layers 1.0 to 1.7 Å apart, two up and two down. The pairs that O bridges at over 140° are Cu–O–Cu at 3.97 Å (172 to 174°), all opposed.", "This is the lowest state found from 11 collinear starts. The list's distances and energies, per Cu, are from rougher runs with fewer k-points, on the structure relaxed from parallel spins. With the two compared states relaxed and with the full k-points, this state lies 79 meV per Cu below the state without moments. In the list, the states at −4.8 and 0 are metals.", "Without a U, the gap in r²SCAN of a compound with moments on an open d shell can be several times too narrow."]}}